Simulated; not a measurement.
{"series": "addition to dangling bonds, as the cover of the other sites changes (reaction: SiH₂(g) → SiH₂*; crystal: Ge; face: (001)-2×1; at the two atoms of one dimer (bare Ge and bare Ge))", "what_changes": "the cover of the other sites", "about": "These values are gathered from the members' own records, and the series may have further members that aren't given here. A pair of members is compared in the methods that have both. The methods disagree on it if two put it in opposite orders, each by more than any stated margin, and it's otherwise too close to tell if one is within that margin. Signs are counted likewise. A percentage is null where the mean size is within the margin. Agreement between methods doesn't show that they're right.", "quantities": [{"quantity": "the largest rise on the whole way from the reactants to the products, any desorption included, in eV", "methods_and_checks": [{"for": ["Cl", "H"], "about": "Plane-wave PAW DFT on slabs in the DFT code, with no zero-point terms. A learned potential proposed the structures, r²SCAN+rVV10 converged them, and any other method is a single point on those. This sort of step missed our check against measurements. Against the measured activation energy of acetylene's sticking on Si(001), with zero-point terms added and the lowest of our mechanisms, r²SCAN+rVV10 was 0.50 eV too low (311% of its size). On the same structures the error was 0.48 eV (302%) in HSE06-D3(BJ), 0.41 eV (255%) in rev-vdW-DF2, 0.01 eV (6%) in RPBE. An apparent activation energy of sticking is only a rough measure of the saddle's energy from the gas. RPBE has no dispersion term, so can put a state that dispersion binds, as it does a large adsorbed molecule, far too high. The methods' agreement is therefore also counted without it. A value “on a cluster” is a hybrid's on the slab, corrected to the named method on a cluster that is cut from it, and so isn't independent of that hybrid's."}, {"for": ["none"], "about": "Plane-wave PAW DFT on slabs in the DFT code, with no zero-point terms. A learned potential proposed the structures, r²SCAN+rVV10 converged them, and any other method is a single point on those. This sort of step missed our check against measurements. Against the measured activation energy of acetylene's sticking on Si(001), with zero-point terms added and the lowest of our mechanisms, r²SCAN+rVV10 was 0.50 eV too low (311% of its size). On the same structures the error was 0.48 eV (302%) in HSE06-D3(BJ), 0.41 eV (255%) in rev-vdW-DF2, 0.01 eV (6%) in RPBE. An apparent activation energy of sticking is only a rough measure of the saddle's energy from the gas. RPBE has no dispersion term, so can put a state that dispersion binds, as it does a large adsorbed molecule, far too high. The methods' agreement is therefore also counted without it."}], "members": [{"member": "Cl", "note": "No saddle was found. Its own record lists a doubt.", "r²SCAN+rVV10": 0.0}, {"member": "H", "note": "No saddle was found. Its own record lists a doubt.", "r²SCAN+rVV10": 0.0}, {"member": "none", "note": "No saddle was found. Its own record lists a doubt.", "r²SCAN+rVV10": 0.0}]}, {"quantity": "the reaction energy, in eV", "methods_and_checks": [{"for": ["Cl", "H"], "about": "Plane-wave PAW DFT on slabs in the DFT code, with no zero-point terms. A learned potential proposed the structures, r²SCAN+rVV10 converged them, and any other method is a single point on those. This sort of step missed our check against measurements. Against the measured activation energy of acetylene's sticking on Si(001), with zero-point terms added and the lowest of our mechanisms, r²SCAN+rVV10 was 0.50 eV too low (311% of its size). On the same structures the error was 0.48 eV (302%) in HSE06-D3(BJ), 0.41 eV (255%) in rev-vdW-DF2, 0.01 eV (6%) in RPBE. An apparent activation energy of sticking is only a rough measure of the saddle's energy from the gas. RPBE has no dispersion term, so can put a state that dispersion binds, as it does a large adsorbed molecule, far too high. The methods' agreement is therefore also counted without it. A value “on a cluster” is a hybrid's on the slab, corrected to the named method on a cluster that is cut from it, and so isn't independent of that hybrid's."}, {"for": ["none"], "about": "Plane-wave PAW DFT on slabs in the DFT code, with no zero-point terms. A learned potential proposed the structures, r²SCAN+rVV10 converged them, and any other method is a single point on those. This sort of step missed our check against measurements. Against the measured activation energy of acetylene's sticking on Si(001), with zero-point terms added and the lowest of our mechanisms, r²SCAN+rVV10 was 0.50 eV too low (311% of its size). On the same structures the error was 0.48 eV (302%) in HSE06-D3(BJ), 0.41 eV (255%) in rev-vdW-DF2, 0.01 eV (6%) in RPBE. An apparent activation energy of sticking is only a rough measure of the saddle's energy from the gas. RPBE has no dispersion term, so can put a state that dispersion binds, as it does a large adsorbed molecule, far too high. The methods' agreement is therefore also counted without it."}], "members": [{"member": "Cl", "note": "Its own record lists a doubt.", "r²SCAN+rVV10": -3.39, "HSE06-D3(BJ)": -3.34, "rev-vdW-DF2": -2.79, "RPBE": -2.39, "ωB97M-V on a cluster": -3.03}, {"member": "H", "note": "Its own record lists a doubt.", "r²SCAN+rVV10": -3.32, "HSE06-D3(BJ)": -3.28, "rev-vdW-DF2": -2.76, "RPBE": -2.44, "ωB97M-V on a cluster": -2.98}, {"member": "none", "note": "Its own record lists a doubt.", "r²SCAN+rVV10": -3.17, "HSE06-D3(BJ)": -3.1, "rev-vdW-DF2": -2.64, "RPBE": -2.31}], "agreement": {"margin": 0.03, "all methods but RPBE and ωB97M-V on a cluster": {"on_each_member's_sign": {"agree": 3, "disagree": 0}, "on_each_pair's_order": {"agree": 2, "disagree": 0, "too_close_to_tell": 1}}, "all methods": {"on_each_member's_sign": {"agree": 3, "disagree": 0}, "on_each_pair's_order": {"agree": 2, "disagree": 1}}, "HSE06-D3(BJ) against r²SCAN+rVV10": {"on_each_member's_sign": {"agree": 3, "disagree": 0}, "on_each_pair's_order": {"agree": 3, "disagree": 0}, "mean_difference": 0.0533, "mean_absolute_difference_as_percent_of_the_mean_size": 1.6, "mean_absolute_difference_in_changes_between_members_as_percent_of_their_mean_size": 13.6}, "rev-vdW-DF2 against r²SCAN+rVV10": {"on_each_member's_sign": {"agree": 3, "disagree": 0}, "on_each_pair's_order": {"agree": 2, "disagree": 0, "too_close_to_tell": 1}, "mean_difference": 0.563, "mean_absolute_difference_as_percent_of_the_mean_size": 17.1, "mean_absolute_difference_in_changes_between_members_as_percent_of_their_mean_size": 31.8}, "RPBE against r²SCAN+rVV10": {"on_each_member's_sign": {"agree": 3, "disagree": 0}, "on_each_pair's_order": {"agree": 2, "disagree": 1}, "mean_difference": 0.913, "mean_absolute_difference_as_percent_of_the_mean_size": 27.7, "mean_absolute_difference_in_changes_between_members_as_percent_of_their_mean_size": 63.6}, "ωB97M-V on a cluster against r²SCAN+rVV10": {"on_each_member's_sign": {"agree": 2, "disagree": 0}, "on_each_pair's_order": {"agree": 1, "disagree": 0}, "mean_difference": 0.35, "mean_absolute_difference_as_percent_of_the_mean_size": 10.4, "mean_absolute_difference_in_changes_between_members_as_percent_of_their_mean_size": 28.6}}}]}